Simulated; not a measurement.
{"formula": "HfMn2", "space_group": "P6_3/mmc", "property": "magnetic order and moments", "units": {"net spin moment": "μB per formula unit", "spin moment of Hf": "μB", "spin moment of Mn": "μB"}, "notes": ["An atom's calculated moment is the spin within a sphere whose radius is about 0.4 of its shortest bond. That isn't what is measured: in an ionic crystal it leaves out part of the ion's spin, a tenth in one test. So no difference from a measured moment is worked out.", "The measured volume is a single paper's, mostly at room temperature, and other papers' can differ from it by 1 or 2%.", "A ground state's magnetic order is among collinear orders.", "A ground state's net spin moment is of the spins alone.", "A ground state's spin moment of Hf is of the spin within an atomic sphere.", "A ground state's spin moment of Mn is of the spin within an atomic sphere.", "A hybrid's magnetic order is among a few collinear orders from r²SCAN's search.", "The starting structure is a measured one from the Crystallography Open Database, with 12 atoms in the primitive cell.", "Each ground state has the lowest of a few collinear magnetic orders, which needn't be the real crystal's.", "A method without structure_from relaxed the crystal itself. Its time sums all of its runs on this crystal, with any search of magnetic orders. A method with structure_from starts from that ground state, whose runs its time leaves out, and so does one with relaxed_again_from, which then relaxes the crystal by its own method. Runs on elements and free atoms, which many crystals share, are mostly left out too. Machines differ, so like runs' times can differ severalfold. K-points are counted before symmetry."], "caution": "Some of these results are doubtful; see the notes after them.", "calculated": {"the local density approximation": [{"method": "LDA", "program": "our DFT code", "values": {"magnetic order": "none", "net spin moment": 0.0, "spin moment of Hf": 0.0, "spin moment of Mn": 0.0}, "volume_above_measured_percent": -11.4, "vCPU_hours": 3.2, "longest_run": "Our DFT code, LDA single point (24 atoms, 192 k-points, spin-polarised, light settings): 8.6 min on 4 vCPUs (Intel Xeon)"}], "GGAs": [{"method": "AM05", "program": "VASP 6.6.1", "values": {"magnetic order": "none", "net spin moment": 0.0, "spin moment of Hf": 0.0, "spin moment of Mn": 0.0}, "volume_above_measured_percent": -9.1}, {"method": "BLYP", "program": "our DFT code", "qualified_as": {"magnetic order": "undecided", "net spin moment": "in its own antiferromagnetic order"}, "values": {"magnetic order": "antiferromagnetic", "net spin moment": 0.0, "spin moment of Hf": 0.02, "spin moment of Mn": 1.36}, "volume_above_measured_percent": -0.3, "vCPU_hours": 22, "longest_run": "Our DFT code, BLYP single point (24 atoms, 120 k-points, spin-polarised, light settings): 11 min on 16 vCPUs (AMD EPYC)"}, {"method": "PBE", "program": "VASP 6.6.1", "qualified_as": {"magnetic order": "undecided"}, "values": {"magnetic order": "ferromagnetic", "net spin moment": 1.17, "spin moment of Hf": 0.11, "spin moment of Mn": 1.13}, "volume_above_measured_percent": -4.7}, {"method": "PBE", "program": "our DFT code", "qualified_as": {"magnetic order": "undecided"}, "values": {"magnetic order": "ferromagnetic", "net spin moment": 1.16, "spin moment of Hf": 0.11, "spin moment of Mn": 1.13}, "volume_above_measured_percent": -4.6, "vCPU_hours": 14, "longest_run": "Our DFT code, PBE single point (12 atoms, 245 k-points, spin-polarised, light settings): 14 min on 4 vCPUs (Intel Xeon)"}, {"method": "PBEsol", "program": "our DFT code", "qualified_as": {"magnetic order": "undecided"}, "values": {"magnetic order": "ferromagnetic", "net spin moment": 0.75, "spin moment of Hf": 0.05, "spin moment of Mn": 0.71}, "volume_above_measured_percent": -8.5, "vCPU_hours": 20, "longest_run": "Our DFT code, PBEsol single point (12 atoms, 320 k-points, spin-polarised, light settings): 18 min on 4 vCPUs (Intel Xeon)"}, {"method": "PBEsol", "program": "VASP 6.6.1", "qualified_as": {"magnetic order": "undecided"}, "values": {"magnetic order": "ferromagnetic", "net spin moment": 0.04, "spin moment of Hf": 0.0, "spin moment of Mn": 0.06}, "volume_above_measured_percent": -8.8}, {"method": "revPBE", "program": "our DFT code", "qualified_as": {"net spin moment": "in its own antiferromagnetic order"}, "values": {"magnetic order": "antiferromagnetic", "net spin moment": 0.0, "spin moment of Hf": 0.02, "spin moment of Mn": 1.47}, "volume_above_measured_percent": -1.3, "vCPU_hours": 24, "longest_run": "Our DFT code, revPBE single point, with its SCF unconverged (12 atoms, 245 k-points, spin-polarised, light settings): 20 min on 4 vCPUs (Intel Xeon)"}, {"method": "RPBE", "program": "our DFT code", "qualified_as": {"net spin moment": "in its own antiferromagnetic order"}, "values": {"magnetic order": "antiferromagnetic", "net spin moment": 0.0, "spin moment of Hf": 0.03, "spin moment of Mn": 1.55}, "volume_above_measured_percent": -0.2, "vCPU_hours": 21, "longest_run": "Our DFT code, RPBE single point (12 atoms, 245 k-points, spin-polarised, light settings): 11 min on 4 vCPUs (Intel Xeon)"}], "GGAs with dispersion forces": [{"method": "BEEF-vdW", "program": "VASP 6.6.1", "qualified_as": {"magnetic order": "undecided", "net spin moment": "in its own antiferromagnetic order"}, "values": {"magnetic order": "antiferromagnetic", "net spin moment": 0.0, "spin moment of Hf": 0.06, "spin moment of Mn": 1.62}, "volume_above_measured_percent": -1.7}, {"method": "optB86b-vdW", "program": "VASP 6.6.1", "values": {"magnetic order": "ferromagnetic", "net spin moment": 1.05, "spin moment of Hf": 0.08, "spin moment of Mn": 0.96}, "volume_above_measured_percent": -7.1}, {"method": "optB88-vdW", "program": "VASP 6.6.1", "qualified_as": {"magnetic order": "undecided"}, "values": {"magnetic order": "ferromagnetic", "net spin moment": 1.1, "spin moment of Hf": 0.09, "spin moment of Mn": 1.03}, "volume_above_measured_percent": -5.8}, {"method": "PBE+D3", "program": "our DFT code", "values": {"magnetic order": "ferromagnetic", "net spin moment": 1.01, "spin moment of Hf": 0.09, "spin moment of Mn": 0.96}, "volume_above_measured_percent": -7.0, "vCPU_hours": 13, "longest_run": "Our DFT code, PBE+D3 single point (12 atoms, 245 k-points, spin-polarised, light settings): 13 min on 4 vCPUs (Intel Xeon)"}, {"method": "rev-vdW-DF2", "program": "VASP 6.6.1", "values": {"magnetic order": "ferromagnetic", "net spin moment": 1.03, "spin moment of Hf": 0.08, "spin moment of Mn": 0.93}, "volume_above_measured_percent": -6.9}, {"method": "revPBE+D3", "program": "our DFT code", "values": {"magnetic order": "ferromagnetic", "net spin moment": 1.08, "spin moment of Hf": 0.1, "spin moment of Mn": 1.03}, "volume_above_measured_percent": -7.3, "vCPU_hours": 16, "longest_run": "Our DFT code, revPBE+D3 single point (12 atoms, 320 k-points, spin-polarised, light settings): 9.4 min on 4 vCPUs (Intel Xeon)"}, {"method": "rVV10", "program": "VASP 6.6.1", "values": {"magnetic order": "ferromagnetic", "net spin moment": 1.07, "spin moment of Hf": 0.09, "spin moment of Mn": 0.99}, "volume_above_measured_percent": -3.6}, {"method": "vdW-DF-cx", "program": "VASP 6.6.1", "values": {"magnetic order": "ferromagnetic", "net spin moment": 0.98, "spin moment of Hf": 0.07, "spin moment of Mn": 0.88}, "volume_above_measured_percent": -8.2}, {"method": "vdW-DF2", "program": "VASP 6.6.1", "qualified_as": {"magnetic order": "undecided"}, "values": {"magnetic order": "ferromagnetic", "net spin moment": 1.26, "spin moment of Hf": 0.12, "spin moment of Mn": 1.25}, "volume_above_measured_percent": 0.4}, {"method": "vdW-DF3-opt2", "program": "VASP 6.6.1", "values": {"magnetic order": "ferromagnetic", "net spin moment": 0.99, "spin moment of Hf": 0.07, "spin moment of Mn": 0.89}, "volume_above_measured_percent": -7.2}], "meta-GGAs": [{"method": "LAK", "program": "VASP 6.6.1", "qualified_as": {"magnetic order": "its energy against the other sort of order wasn't established", "net spin moment": "in its own antiferromagnetic order"}, "caution": "Some of these results are doubtful; see the notes after them.", "values": {"magnetic order": "antiferromagnetic", "net spin moment": 0.0, "spin moment of Hf": 0.3, "spin moment of Mn": 3.69}, "volume_above_measured_percent": 16.8}, {"method": "MS2", "program": "VASP 6.6.1", "notes": ["In our tests on magnetic metals, MS2's runs in VASP on one structure settled in states up to 0.17 eV per atom apart."], "values": {"magnetic order": "ferrimagnetic", "net spin moment": 0.58, "spin moment of Hf": 0.07, "spin moment of Mn": 1.98}, "volume_above_measured_percent": -3.4}, {"method": "revTPSS", "program": "VASP 6.6.1", "qualified_as": {"magnetic order": "undecided"}, "values": {"magnetic order": "ferrimagnetic", "net spin moment": 1.18, "spin moment of Hf": 0.11, "spin moment of Mn": 1.13}, "volume_above_measured_percent": -7.1}, {"method": "r²SCAN", "program": "our DFT code", "qualified_as": {"net spin moment": "in its own antiferromagnetic order"}, "notes": ["In our tests r²SCAN made most magnetic metals' net moments too large, a few by over half. A weak moment can be several times too large, and even a large one may not be real."], "values": {"magnetic order": "antiferromagnetic", "net spin moment": 0.0, "spin moment of Hf": 0.23, "spin moment of Mn": 3.19}, "volume_above_measured_percent": 7.1, "vCPU_hours": 11, "longest_run": "Our DFT code, r²SCAN single point (24 atoms, 160 k-points, spin-polarised, light settings): 6.0 min on 32 vCPUs (AMD EPYC)"}, {"method": "r²SCAN", "program": "VASP 6.6.1", "qualified_as": {"net spin moment": "in its own antiferromagnetic order"}, "notes": ["In our tests r²SCAN made most magnetic metals' net moments too large, a few by over half. A weak moment can be several times too large, and even a large one may not be real."], "values": {"magnetic order": "antiferromagnetic", "net spin moment": 0.0, "spin moment of Hf": 0.23, "spin moment of Mn": 3.2}, "volume_above_measured_percent": 7.1}, {"method": "r²SCAN+D3", "program": "our DFT code", "qualified_as": {"net spin moment": "in its own antiferromagnetic order"}, "notes": ["In our tests, without D3, r²SCAN made most magnetic metals' net moments too large, a few by over half. A weak moment can be several times too large, and even a large one may not be real."], "caution": "Some of these results are doubtful; see the notes after them.", "values": {"magnetic order": "antiferromagnetic", "net spin moment": 0.0, "spin moment of Hf": 0.21, "spin moment of Mn": 3.1}, "volume_above_measured_percent": 5.1, "vCPU_hours": 17, "longest_run": "Our DFT code, r²SCAN+D3 single point (24 atoms, 120 k-points, spin-polarised, light settings): 13 min on 16 vCPUs (Intel Xeon)"}, {"method": "r²SCAN+D4", "program": "our DFT code", "qualified_as": {"net spin moment": "in its own antiferromagnetic order"}, "notes": ["In our tests, without D4, r²SCAN made most magnetic metals' net moments too large, a few by over half. A weak moment can be several times too large, and even a large one may not be real."], "caution": "Some of these results are doubtful; see the notes after them.", "values": {"magnetic order": "antiferromagnetic", "net spin moment": 0.0, "spin moment of Hf": 0.22, "spin moment of Mn": 3.15}, "volume_above_measured_percent": 6.2, "vCPU_hours": 9.9, "longest_run": "Our DFT code, r²SCAN+D4 single point (24 atoms, 160 k-points, spin-polarised, light settings): 7.2 min on 32 vCPUs (AMD EPYC)"}, {"method": "r²SCAN+rVV10", "program": "our DFT code", "qualified_as": {"net spin moment": "in its own antiferromagnetic order"}, "notes": ["In our tests, without rVV10, r²SCAN made most magnetic metals' net moments too large, a few by over half. A weak moment can be several times too large, and even a large one may not be real."], "caution": "Some of these results are doubtful; see the notes after them.", "values": {"magnetic order": "antiferromagnetic", "net spin moment": 0.0, "spin moment of Hf": 0.21, "spin moment of Mn": 3.1}, "volume_above_measured_percent": 5.3, "vCPU_hours": 14, "longest_run": "Our DFT code, r²SCAN+rVV10 single point (24 atoms, 160 k-points, spin-polarised, light settings): 9.5 min on 16 vCPUs (Intel Xeon)"}, {"method": "SCAN", "program": "VASP 6.6.1", "qualified_as": {"magnetic order": "its energy against the other sort of order wasn't established"}, "values": {"magnetic order": "ferrimagnetic", "net spin moment": 0.19, "spin moment of Hf": 0.01, "spin moment of Mn": 2.88}, "volume_above_measured_percent": 2.9, "notes_on_the_results": {"notes": ["Its relaxed structure has space group Ama2."]}}], "hybrid functionals": [{"method": "B3LYP", "program": "our DFT code", "qualified_as": {"magnetic order": "its energy against the other sort of order wasn't established", "net spin moment": "in its own antiferromagnetic order"}, "values": {"magnetic order": "antiferromagnetic", "net spin moment": 0.0, "spin moment of Hf": 0.32, "spin moment of Mn": 3.88}, "volume_above_measured_percent": 18.9, "vCPU_hours": 106, "longest_run": "Our DFT code, B3LYP relaxation (24 atoms, 54 k-points, spin-polarised, 6 steps): 84 min on 32 vCPUs (AMD EPYC)"}, {"method": "HSE06", "program": "our DFT code", "qualified_as": {"net spin moment": "in its own antiferromagnetic order"}, "notes": ["In a magnetic alloy or element, HSE06 has several states of the d orbitals, and one of lower symmetry may lie below this one. In our tests in HSE06 one did in four of eight such metals, by 0.04 to 0.21 eV per atom. Opposed spins can themselves lower the symmetry and reach such a state, so the difference between the two orders may be off by as much."], "values": {"magnetic order": "antiferromagnetic", "net spin moment": 0.0, "spin moment of Hf": 0.48, "spin moment of Mn": 4.13}, "volume_above_measured_percent": 23.0, "vCPU_hours": 85, "longest_run": "Our DFT code, HSE06 relaxation (24 atoms, 54 k-points, spin-polarised, 9 steps): 87 min on 32 vCPUs (AMD EPYC)", "notes_on_the_results": {"notes": ["Its relaxed structure has space group Cmcm."]}}, {"method": "HSE06+D3", "program": "our DFT code", "qualified_as": {"magnetic order": "its energy against the other sort of order wasn't established", "net spin moment": "in its own antiferromagnetic order"}, "values": {"magnetic order": "antiferromagnetic", "net spin moment": 0.0, "spin moment of Hf": 0.37, "spin moment of Mn": 4.03}, "volume_above_measured_percent": 15.4, "vCPU_hours": 77, "longest_run": "Our DFT code, HSE06+D3 relaxation (24 atoms, 54 k-points, spin-polarised, 5 steps): 61 min on 32 vCPUs (Intel Xeon)"}, {"method": "HSEsol", "program": "our DFT code", "qualified_as": {"net spin moment": "in its own antiferromagnetic order"}, "notes": ["In a magnetic alloy or element, HSEsol has several states of the d orbitals, and one of lower symmetry may lie below this one. In our tests in HSE06 one did in four of eight such metals, by 0.04 to 0.21 eV per atom. Opposed spins can themselves lower the symmetry and reach such a state, so the difference between the two orders may be off by as much."], "values": {"magnetic order": "antiferromagnetic", "net spin moment": 0.0, "spin moment of Hf": 0.44, "spin moment of Mn": 4.01}, "volume_above_measured_percent": 17.6, "vCPU_hours": 80, "longest_run": "Our DFT code, HSEsol relaxation (24 atoms, 54 k-points, spin-polarised, 8 steps): 80 min on 32 vCPUs (AMD EPYC)"}, {"method": "PBE0", "program": "our DFT code", "qualified_as": {"net spin moment": "in its own antiferromagnetic order"}, "notes": ["In a magnetic alloy or element, PBE0 has several states of the d orbitals, and one of lower symmetry may lie below this one. In our tests in HSE06 one did in four of eight such metals, by 0.04 to 0.21 eV per atom. Opposed spins can themselves lower the symmetry and reach such a state, so the difference between the two orders may be off by as much."], "values": {"magnetic order": "antiferromagnetic", "net spin moment": 0.0, "spin moment of Hf": 0.48, "spin moment of Mn": 4.12}, "volume_above_measured_percent": 23.0, "vCPU_hours": 197, "longest_run": "Our DFT code, PBE0 relaxation (24 atoms, 54 k-points, spin-polarised, 8 steps): 4.2 h on 32 vCPUs (Intel Xeon)"}, {"method": "r²SCAN0", "program": "our DFT code", "qualified_as": {"net spin moment": "in its own antiferromagnetic order"}, "notes": ["In a magnetic alloy or element, r²SCAN0 has several states of the d orbitals, and one of lower symmetry may lie below this one. In our tests in HSE06 one did in four of eight such metals, by 0.04 to 0.21 eV per atom. Opposed spins can themselves lower the symmetry and reach such a state, so the difference between the two orders may be off by as much."], "values": {"magnetic order": "antiferromagnetic", "net spin moment": 0.0, "spin moment of Hf": 0.55, "spin moment of Mn": 4.33}, "volume_above_measured_percent": 26.3, "vCPU_hours": 178, "longest_run": "Our DFT code, r²SCAN0 relaxation (24 atoms, 54 k-points, spin-polarised, 9 steps): 3.9 h on 32 vCPUs (Intel Xeon)", "notes_on_the_results": {"notes": ["Its relaxed structure has space group Cmcm."]}}, {"method": "r²SCANh", "program": "our DFT code", "qualified_as": {"net spin moment": "in its own antiferromagnetic order"}, "notes": ["In a magnetic alloy or element, r²SCANh has several states of the d orbitals, and one of lower symmetry may lie below this one. In our tests in HSE06 one did in four of eight such metals, by 0.04 to 0.21 eV per atom. Opposed spins can themselves lower the symmetry and reach such a state, so the difference between the two orders may be off by as much."], "values": {"magnetic order": "antiferromagnetic", "net spin moment": 0.0, "spin moment of Hf": 0.33, "spin moment of Mn": 3.88}, "volume_above_measured_percent": 15.7, "vCPU_hours": 77, "longest_run": "Our DFT code, r²SCANh relaxation (24 atoms, 54 k-points, spin-polarised, 5 steps): 70 min on 32 vCPUs (Intel Xeon)"}]}, "without_a_value": [{"methods": ["PBE+U in our DFT code"], "why": "Our set-up doesn't run it: PBE+U's Hubbard U and elements' energies were fitted to oxides, and don't hold in an alloy."}, {"methods": ["r²SCAN-L in VASP"], "why": "Our set-up doesn't run it."}, {"methods": ["OFR2 in VASP"], "why": "It gave no result. The electrons did not reach self-consistency."}], "notes_on_the_results": {"notes_on_several_methods": [{"methods": ["LAK", "r²SCAN in our DFT code", "r²SCAN in VASP 6.6.1", "r²SCAN+D3", "r²SCAN+D4", "r²SCAN+rVV10"], "note": "By our own fit to the orders' energies, the couplings compete. So a non-collinear order, which this search leaves out, may be lower."}]}}